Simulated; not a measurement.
{"formula": "Ba2AlSnSe5", "space_group": "Cmc2_1", "property": "plasma frequency and Fermi velocity", "method": {"name": "r²SCAN+rVV10", "program": "The DFT code and BoltzTraP2 26.3.1", "known_error": "In our tests on 28 metals, its plasma frequencies missed the measured ones by 13% in the median and were mostly too high, most of all in the magnets Fe and FeSn, at 1.7 and 2.6 times the measured."}, "notes": ["BoltzTraP2 interpolated the bands from 3648 irreducible k-points. The sums over the Fermi surface are at 300 K, without spin–orbit coupling. The plasma frequency is Drude's, unscreened. All electrons are taken to have one mean free path λ, which isn't calculated. Correlations that make electrons heavier are left out."], "values": {"plasma_frequency_eV": 1.64, "rms_fermi_velocity_1e5_m_per_s": 2.53, "resistivity_times_mean_free_path_1e-16_ohm_m2": 50.2, "lowest_plasma_frequency_eV": 1.34, "highest_plasma_frequency_eV": 1.98, "resistivity_times_mean_free_path_along_best_axis_1e-16_ohm_m2": 35.4, "resistivity_times_mean_free_path_along_worst_axis_1e-16_ohm_m2": 69.9}, "structure": {"cell": {"a": 4.192, "b": 18.833, "c": 13.182}, "sites": [["Ba", "4a", 0, 0.1143, 0], ["Ba", "4a", 0, 0.1278, 0.3661], ["Al", "4a", 0, 0.4399, 0.2522], ["Sn", "4a", 0, 0.2116, 0.6562], ["Se", "4a", 0, 0.0423, 0.6536], ["Se", "4a", 0, 0.2879, 0.016], ["Se", "4a", 0, 0.3164, 0.3068], ["Se", "4a", 0, 0.3516, 0.6809], ["Se", "4a", 0, 0.5014, 0.407]], "relaxed_in": "r²SCAN+rVV10", "starting_structure": "a calculated one from the Alexandria database"}, "ground_state": {"method": "r²SCAN+rVV10", "program": "dft", "energy_above_hull_meV_per_atom": 56, "magnetic_order": "none"}, "notes_on_the_results": {"notes": ["The plasma frequency is 1.98 eV along a, 1.53 along c and 1.34 along b, with a root mean square of 1.64. On their own k-mesh, these sums have 0.47 states per eV and atom at the Fermi level.", "The resistivity times λ is 35.4 × 10⁻¹⁶ Ω m² along a, 58.0 along c and 69.9 along b, with a harmonic mean of 50.2."]}, "run_times": {"this_property": ["r²SCAN+rVV10 single point with band energies, 13 runs (18 atoms, 120 k-points): from 29 s (bands at 34 k-points) to 4.6 min (bands at 1,344 k-points) on 16 vCPUs (AMD EPYC), summing to 32 min.", "BoltzTraP2, band interpolation and Boltzmann transport, 5 runs (18 atoms, 2 bands): from 2 s (34 irreducible k-points) to 9 s (1,344 irreducible k-points) on 4 vCPUs, summing to 18 s.", "BoltzTraP2, band interpolation and Boltzmann transport (18 atoms, 2 bands, 3,648 irreducible k-points): 45 s on 32 vCPUs (AMD EPYC).", "Together these used 8.9 vCPU-hours."]}}